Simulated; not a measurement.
{"formula": "Sr2N2I", "space_group": "C2/c", "property": "band gap", "method": {"name": "HSE06, without phonons or spin–orbit coupling, but for the values that name the coupling", "program": "dft", "known_error": "We have no test on such magnets, and in our tests on 44 magnetic insulators of 3d metals HSE06 missed the measured gap by 0.7 eV on average."}, "notes": ["Whether the gap is direct is judged in the zone of the magnetic cell, which is twice as large as the crystal's primitive cell and folds its bands.", "That is with the moments along c, and is only an estimate, since a magnet's band edges may be other states in the two methods.", "The remaining notes are on the crystal's structure and ground state.", "r²SCAN can choose the wrong magnetic order, or give one to a crystal that really has none."], "caution": "The crystal's structure or ground state is in some doubt; see the notes after the results.", "values": {"band_gap_eV": 0.9, "gap_type": "indirect", "least_direct_gap_eV": 1.07, "band_gap_with_spin_orbit_eV": 0.9, "sizes_of_the_largest_moments_within_atomic_spheres_μB": {"N": 0.14}}, "structure": {"cell": {"a": 15.849, "b": 4.287, "c": 7.014, "beta": 101.12}, "sites": [["Sr", "8f", 0.1597, 0.2118, 0.1626], ["N", "8f", 0.2257, 0.3605, 0.5267], ["I", "4e", 0, 0.7325, 0.25]], "relaxed_in": "r²SCAN", "starting_structure": "a calculated one from the Alexandria database"}, "ground_state": {"method": "r²SCAN", "program": "dft", "energy_above_hull_meV_per_atom": 2, "band_gap_eV": 0.14, "band_gap_with_spin_orbit_eV": 0.14, "magnetic_order": "antiferromagnetic"}, "notes_on_the_results": {"notes": ["Spin–orbit coupling doesn't change the gap in r²SCAN on this structure, and so is taken not to change HSE06's.", "The coupling changes the ground state's gap by at most a third, and on average narrows its direct gaps by under a third of the least one, so the bands are taken not to be inverted by it.", "The remaining notes are on the crystal's structure and ground state.", "In its magnetic order, a distortion shifts atoms by up to 0.01 Å, which is averaged out in the structure that is given."]}, "run_times": {"this_property": ["HSE06 single point with band energies, 5 runs (20 atoms, 18 k-points, spin-polarised): from 2.4 min (bands at 7 k-points) to 3.8 min (bands at 15 k-points) on 16 vCPUs (Intel Xeon), summing to 16 min."]}}